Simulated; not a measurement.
{"molecule": "WMe3", "what": "The cross section and rate for the ionisation of trimethyltungsten by electrons, with its polarisability, in the gas", "formula": "C3H9W", "ligands": {"Me": "methyl"}, "about": "Each species is calculated as one molecule in vacuum, in its lowest form found. Molecules are chosen to fill series, and some have never been made.", "series": ["The ions of MMe3, in the gas", "The ions of WX3, in the gas", "The ions of WMeₙ, in the gas"], "method": {"structure": "The lowest form found of the neutral, a quartet, from starts that the learned potential OrbMol-v2 proposed. It was relaxed in ωB97X-D3(BJ), in PySCF.", "cross_section": "The binary-encounter-Bethe (BEB) model of Kim and Rudd (Phys. Rev. A 50, 3954), a formula with no fitted constant, on the binding and kinetic energies of Hartree–Fock orbitals from PySCF 2.15.1. Those are in def2-TZVP. The level with the largest share (99%) of the orbital that ωB97X-D3(BJ)'s ion lacks is moved to ωB97M-V's vertical ionisation energy, as is any that lies above that, and the others keep Hartree–Fock's energies, which are often too deep. The rates depend strongly on those levels, so they're rougher than the peak. It's the total over all the ions that a collision gives, but leaves out excitation followed by autoionisation. Orbitals of like energies are listed together. Atoms beyond Ne have that basis uncontracted, and SBKJC core potentials, after Huo and Kim (Chem. Phys. Lett. 319, 576). Ionisation from those cores is left out.", "on_G₀W₀'s_levels": "The same sum, on ωB97X-D3(BJ)'s orbitals in that basis, with their binding energies from PySCF's G₀W₀ (density-fitted, by analytic continuation), and with no level moved. Each estimates a band of the photoelectron spectrum, without spin–orbit coupling, though beyond about 20 eV a real band often breaks up into satellites. Levels that DFT puts deeper than 40 eV only keep DFT's energies, and are marked so. A level's make-up is Löwdin's, in the free atoms' orbitals. Each spin has levels of its own, which only roughly stand for the ion's multiplets.", "dipole_and_polarisability": "ωB97M-V without its VV10 term, in PySCF, with all electrons in x2c-TZVPPall and diffuse functions. The polarisability is the electronic part alone, from the dipole in small static fields."}, "checks_against_measurements": ["On 1 measured peak cross section of a transition metal's compound, BEB on Hartree–Fock's levels is off by 0.30 Å² (2.0%), but that is too few to judge. BEB on G₀W₀'s levels is off by 9.7%.", "The rates, and the cross sections away from the peak, aren't checked.", "On 23 measured first photoelectron bands of transition metals' compounds (mostly closed shells), G₀W₀ is off by a mean of 0.25 eV (2.6%) and at most 0.7 eV, which passes the limit of 5% that was set beforehand. Their deeper levels aren't checked.", "On 16 measured polarisabilities (of hydrides, halides, three metallocenes and OsO4), ωB97M-V is off by a mean of 0.31 Å³ (3.6%), which passes the limit of 6% that was set beforehand, as do its trends. It had no case like this one, so this counts as unchecked."], "vertical_ionisation_energy_eV": {"ωB97M-V": 7.16, "PBE0-D3(BJ)": 7.15, "r²SCAN-D4": 7.1, "B2GP-PLYP-D3(BJ)": 7.11, "CCSD(T)": 7.22}, "Hartree–Fock_orbitals_[binding_eV,kinetic_eV,electrons]": [[9.2, 33.7, 1], [9.3, 45.0, 2, "moved to the ionisation energy"], [11.0, 34.5, 4], [12.0, 28.5, 2], [14.4, 25.3, 4], [14.7, 24.5, 6], [15.0, 25.3, 2], [24.6, 33.0, 6], [49.3, 51.3, 1], [50.8, 50.0, 2], [54.9, 49.0, 3], [91.2, 37.0, 1], [94.3, 36.1, 1], [304.5, 435.9, 6]], "BEB_cross_section_Å²": {"8 eV": 0.193, "10 eV": 0.729, "12 eV": 1.51, "15 eV": 3.22, "20 eV": 6.94, "30 eV": 11.6, "50 eV": 15.0, "70 eV": 15.5, "100 eV": 14.9, "200 eV": 11.6, "500 eV": 6.69, "1000 eV": 4.03}, "its_peak": {"eV": 68, "Å²": 15.5}, "BEB_rate_coefficient_for_Maxwellian_electrons_m³_per_s": {"kT = 2 eV": {"value": 9.3e-16, "with_the_methods'_highest_and_lowest_ionisation_energies": [9e-16, 9.6e-16]}, "kT = 3 eV": {"value": 5.3e-15, "with_the_methods'_highest_and_lowest_ionisation_energies": [5.2e-15, 5.4e-15]}, "kT = 5 eV": {"value": 2.7e-14, "with_the_methods'_highest_and_lowest_ionisation_energies": [2.7e-14, 2.8e-14]}, "kT = 10 eV": {"value": 1.2e-13, "with_the_methods'_highest_and_lowest_ionisation_energies": [1.2e-13, 1.2e-13]}}, "on_G₀W₀'s_levels": {"G₀W₀_levels_[binding_eV,kinetic_eV,electrons,make-up]": [[7.3, 44.0, 2, "89% W 5d"], [7.8, 33.9, 1, "73% W 5d, 23% W 6s"], [9.9, 35.5, 2, "66% C 2p, 23% W 5d"], [10.2, 35.9, 2, "62% C 2p, 28% W 5d"], [11.0, 28.2, 1, "70% C 2p"], [11.3, 28.4, 1, "67% C 2p"], [13.6, 25.9, 4, "58% C 2p, 38% H 1s"], [13.9, 25.2, 8, "56% C 2p, 36% H 1s"], [21.6, 33.9, 6, "52% C 2s, 41% H 1s"], [46.5, 50.2, 3, "98% W 5p", "DFT's"], [48.5, 49.5, 3, "98% W 5p", "DFT's"], [83.3, 37.2, 2, "96% W 5s", "DFT's"], [278.8, 435.5, 6, "99% C 1s", "DFT's"]], "BEB_cross_section_Å²": {"8 eV": 0.179, "10 eV": 0.887, "12 eV": 2.07, "15 eV": 4.35, "20 eV": 8.43, "30 eV": 13.6, "50 eV": 17.0, "70 eV": 17.4, "100 eV": 16.5, "200 eV": 12.7, "500 eV": 7.31, "1000 eV": 4.39}, "its_peak": {"eV": 66, "Å²": 17.4}, "BEB_rate_coefficient_for_Maxwellian_electrons_m³_per_s": {"kT = 2 eV": 1.2e-15, "kT = 3 eV": 6.7e-15, "kT = 5 eV": 3.4e-14, "kT = 10 eV": 1.5e-13}, "agreement": "Its first level, at 7.27 eV, is within 1% of ωB97M-V's vertical ionisation energy without its spin–orbit shift. Its peak is 12% above that on Hartree–Fock's levels, and its rate at kT = 3 eV is 27% above theirs."}, "in_ωB97M-V": {"dipole_moment_D": 0.41, "mean_polarisability_Å³": 13.4}, "atoms_in_ωB97X-D3(BJ)_Å": "W 0.000 0.000 0.000; C -1.720 -0.800 0.917; H -1.553 -1.163 1.947; H -2.109 -1.645 0.314; H -2.519 -0.033 0.948; C 0.664 1.868 0.713; H -0.185 2.579 0.748; H 1.411 2.293 0.014; H 1.120 1.830 1.719; C 1.495 -1.375 -0.561; H 2.052 -1.806 0.290; H 1.043 -2.209 -1.134; H 2.224 -0.881 -1.234", "run_times": ["ωB97X-D3(BJ) relaxations of a neutral species, with its vibrations, and its single points in four functionals and with spin–orbit coupling, and its ions at that structure, its Hartree–Fock orbitals and its dipole in small fields, in PySCF (13 atoms): 572 s on 8 vCPUs (AMD EPYC).", "ωB97X-D3(BJ) single points of a neutral and its cation, with the neutral's Hartree–Fock orbitals and G0W0 levels, in PySCF (13 atoms): 61 s on 4 vCPUs (Intel Xeon)."]}